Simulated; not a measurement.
{"material": "amorphous HfAl₂O₅", "defect": "Y in place of Hf", "method": "These results are calculated by density functional theory, in the hybrid HSE06 unless a key names another functional. The film is modelled by 6 periodic cells, with no surface, which were chosen from 8 for a low energy and a wide gap. First the learned potential PET-MAD-S 1.6 quenched them from the melt at about 70 K/ps, with springs to keep hot anions from pairing. r²SCAN then aged each by keeping whichever of over 100 local disturbances lowered it, and r²SCAN+rVV10 relaxed it to zero stress. Plain r²SCAN then relaxed its atoms once more. Each site is a random Hf atom of a cell. The film only relaxes about the defect, and isn't melted or annealed with it, so an impurity that was there during growth may be bonded otherwise. Our plane-wave PAW DFT code relaxed each charge at fixed volume and spin, first in r²SCAN (500 eV) from distorted starts and from the neighbouring charges' structures, and then in HSE06 (450 eV) from the best of those, at the k-point (¼, ¼, ¼), with Γ too for the band edges. Spin–orbit coupling and zero-point motion are left out. Charged cells have Kumagai and Oba's correction, and vertical levels that of Gake et al., both in our own code, with the film's dielectric constants from perturbation theory in r²SCAN, at Γ in one to three of its cells.", "known_error": "In our tests, mostly on vacancies, H and main-group guests in oxides and nitrides, a site's thermodynamic level in HSE06 moved by 0.05 eV in VASP at the same structures (root mean square), by 0.2 in a cell four times as large, and by 0.2 with 60% more starts, which moved a mean of six sites by 0.1. Most hardly moved, and a few by 1 eV or more. Those starts moved HSE06's vertical levels by 0.4 eV, and formation energies in both HSE06 and r²SCAN by 0.2, apart from two sites in Si₃N₄. Where we compared them, HSE06's gaps of such cells lay from about 1.5 eV under measured ones (SiO₂ and AlN) to about 1 over (Nb₂O₅), so whether a level near an edge is in a real film's gap isn't settled.", "check_against_measurements": "In HSE06, eleven vertical levels in amorphous oxides were 0.9 eV from measured absorption, photoemission and detrapping energies (root mean square), which misses our bar of 0.6, though an absorption also has the attraction that these leave out. The error in a change was 1.2 eV, against 2.1 for predicting none. HSE06's thermodynamic levels in two silicate glasses failed against redox potentials in melts: under 80% of pairs were in order, and changes were worse than predicting none. A melt compensates each charge and these cells don't, and the errors follow the defect's charge, by about 1 eV for each unit.", "definitions": "A level is the Fermi level at which two relaxed charges are equal in energy, whatever barrier lies between them. A vertical level keeps the atoms of its first charge, and has no attraction between electron and hole. Each method's edges are its own highest filled and lowest empty levels of the same cell with nothing added. They can be tail states, and they and the film's own traps can lie on the miscoordinated atoms that a fast quench leaves. U is the level at which a charge gains an electron less that at which it loses one. It is given only at sites where every carrier is on or beside the defect, and the spin on the Y changes in both steps with no bond between anions made or broken, so its mean needn't be the difference of the mean levels. A carrier counts as spread if under about half of it lies in a sphere of 15 atoms' volume. So small a cell can't hold a shallow, hydrogen-like state. A state with no unpaired electron is spin-restricted. Each method has its own state of each charge, which is the lowest that it found, except that one with a spread carrier has to be 0.7 eV lower to count, and one with a carrier trapped elsewhere 0.5 eV. Charges that weren't tried can be lower, as the film itself can trap further carriers. A bond is any contact within 0.45 Å of the covalent radii's sum that no third atom bridges at over 80°. Formation energies have the Fermi level at the method's own valence edge, and exchange atoms with hcp Y and hcp Hf. They leave out what the glass itself gained, where undoing the defect shows a gain. If the Y held all the change, its formal valence would be the charge plus 4. An atom's spin or share is that in its Voronoi cell.", "charges_tried": ["0", "−1"], "site": "4 of 6", "place_angstrom": [10.25, 0.5, 3.95], "bonds_of_the_Hf_that_was_there_in_r2scan": "O at 2.03, O at 2.08, O at 2.13, O at 2.18, O at 2.19, O at 2.22, O at 2.27 Å", "the_host_cells_atoms_by_number_of_bonds_in_r2scan": {"Al": {"4": 11, "5": 14, "6": 3}, "Hf": {"5": 1, "6": 5, "7": 7, "8": 1}, "O": {"3": 56, "4": 14}}, "structure_before_relaxing_made_from_the_r2scan_host": {"lattice_angstrom": [[10.934, -0.14, -0.253], [-0.141, 10.723, 0.307], [-0.256, 0.307, 10.741]], "positions_angstrom": {"Al1": [0.9, 2.64, 5.91], "Al2": [6.84, 1.38, 4.79], "Al3": [3.0, 7.56, 7.32], "Al4": [10.13, 5.94, 3.9], "Al5": [8.46, 6.09, 8.1], "Al6": [3.9, 10.09, 0.85], "Al7": [1.89, 6.0, 2.63], "Al8": [7.35, 5.9, 5.12], "Al9": [3.39, 3.3, 1.44], "Al10": [8.33, 7.01, 1.86], "Al11": [2.04, 9.38, 3.43], "Al12": [5.08, 3.22, 9.23], "Al13": [4.95, 5.26, 10.71], "Al14": [5.94, 6.22, 2.27], "Al15": [8.97, 0.22, 1.01], "Al16": [9.82, 8.04, 5.86], "Al17": [10.55, 1.04, 7.69], "Al18": [1.89, 9.73, 9.58], "Al19": [10.2, 8.96, 8.16], "Al20": [4.28, 7.53, 0.59], "Al21": [4.8, 0.83, 2.6], "Al22": [3.01, 4.69, 5.43], "Al23": [5.06, 3.91, 3.64], "Al24": [5.84, 6.25, 7.98], "Al25": [6.7, 0.94, -0.03], "Al26": [0.56, 5.75, 6.93], "Al27": [4.24, 2.04, 6.36], "Al28": [8.37, 3.32, 3.87], "Hf29": [4.0, 7.22, 4.4], "Hf30": [5.2, 9.39, 6.72], "Hf31": [0.33, 3.38, 2.32], "Hf32": [2.12, 2.41, 9.11], "Hf33": [7.44, 0.82, 7.65], "Hf34": [1.56, 6.05, 10.22], "Hf35": [8.27, 3.82, 0.59], "Hf36": [10.69, 8.16, 0.79], "Hf37": [6.69, 8.68, 10.14], "Hf38": [0.94, 0.61, 0.81], "Hf39": [10.09, 3.58, 8.93], "Hf40": [7.44, 9.19, 4.22], "Hf41": [1.86, 10.45, 6.56], "O42": [3.47, 10.21, 2.67], "O43": [1.66, 6.58, 8.1], "O44": [9.22, 10.41, 8.23], "O45": [0.13, 1.85, 9.86], "O46": [1.21, 11.11, 8.51], "O47": [4.93, 4.64, 1.82], "O48": [6.63, 3.05, 3.89], "O49": [6.11, 0.31, 3.58], "O50": [8.25, 7.4, 5.01], "O51": [1.39, 4.44, 6.02], "O52": [7.1, 5.65, 6.84], "O53": [1.16, 10.37, 4.58], "O54": [1.91, 2.19, 1.54], "O55": [6.97, 10.4, 6.09], "O56": [7.01, 7.81, 2.64], "O57": [2.44, 1.8, 5.98], "O58": [3.19, 5.27, 3.77], "O59": [5.22, 0.73, 0.87], "O60": [6.11, 3.84, 10.69], "O61": [9.22, 3.45, 2.39], "O62": [10.06, 10.07, 0.39], "O63": [6.19, 1.78, 9.06], "O64": [8.75, 7.68, 0.3], "O65": [9.27, 7.61, 7.56], "O66": [0.29, 8.8, 9.83], "O67": [1.02, 6.71, 1.07], "O68": [3.43, 6.35, 10.47], "O69": [-0.01, 1.0, 6.14], "O70": [8.74, 4.92, 4.53], "O71": [2.76, 9.15, 8.17], "O72": [6.19, 1.91, 6.39], "O73": [0.29, 9.06, 6.97], "O74": [4.41, 7.23, 2.35], "O75": [7.53, 10.19, 0.2], "O76": [0.53, 2.8, 7.7], "O77": [6.3, 9.81, 8.47], "O78": [2.5, 0.6, 10.35], "O79": [4.18, 0.24, 6.24], "O80": [8.42, 4.79, 9.39], "O81": [3.49, 6.19, 6.14], "O82": [5.21, 9.02, 0.2], "O83": [3.61, 3.36, 10.44], "O84": [7.11, 7.07, 8.9], "O85": [5.04, 4.98, 8.83], "O86": [10.49, 1.15, 1.88], "O87": [10.36, 3.62, 0.23], "O88": [-0.1, 6.77, 5.61], "O89": [3.15, 8.67, 5.77], "O90": [0.32, 2.59, 4.22], "O91": [8.98, 2.14, 7.96], "O92": [8.61, 1.71, 4.59], "O93": [10.08, 5.15, 7.61], "O94": [7.62, 5.42, 1.79], "O95": [0.99, 9.52, 2.05], "O96": [8.11, 1.76, 0.65], "O97": [5.64, 8.34, 5.02], "O98": [4.2, 2.47, 2.83], "O99": [4.32, 3.54, 5.32], "O100": [2.15, 4.62, 1.44], "O101": [9.31, 9.54, 5.07], "O102": [4.77, 7.62, 7.74], "O103": [9.88, 7.18, 2.62], "O104": [5.92, 6.62, 0.36], "O105": [5.86, 5.68, 4.08], "O106": [2.15, 7.62, 3.52], "O107": [1.23, 4.25, 9.55], "O108": [3.85, 2.57, 8.04], "O109": [8.52, 10.3, 2.91], "O110": [0.46, 5.19, 3.32], "O111": [2.63, 8.92, 11.02], "Y112": [10.25, 0.5, 3.95]}}, "gap_in_hse06_ev": 5.54, "gap_in_r2scan_ev": 4.41, "levels": [{"charges": "0/−1", "above_valence_edge_in_hse06_ev": 0.64, "below_conduction_edge_in_hse06_ev": 4.89, "above_valence_edge_in_r2scan_ev": 0.19, "notes_on_hse06": ["Here the spin changes on the atoms beside the Y, and hardly on the Y itself."]}], "vertical_levels": [{"from_charge": "0", "to_charge": "−1", "above_valence_edge_in_hse06_ev": 2.43, "below_conduction_edge_in_hse06_ev": 3.11}], "states_in_hse06": [{"charge": "0", "unpaired_electrons": 1, "carriers": "on or beside the defect", "lowest_of_the_charges_tried_at_fermi_levels": "below 0.64 eV", "formation_energy_in_r2scan_ev": 2.64, "bonds_of_the_added_Y": "O at 2.13, O at 2.25, O at 2.28, O at 2.32, O at 2.33, O at 2.34, O at 2.35 Å", "atoms_with_most_spin": [{"atom": "O69", "spin": 0.77, "from_the_added_atom_angstrom": 2.3, "bonds": "Al at 1.90, Al at 1.95, Y at 2.28, Hf at 2.83 Å"}, {"atom": "O92", "spin": 0.1, "from_the_added_atom_angstrom": 2.3, "bonds": "Al at 1.76, Al at 1.81, Y at 2.32 Å"}], "other_minima": [{"uncorrected_energy_over_this_in_hse06_ev": -0.2, "unpaired_electrons": 1, "carriers": "some trapped elsewhere in the film"}], "unpaired_electrons_tried_in_either_method": [1], "starts": {"HSE06": 3, "r²SCAN": 11}, "largest_force_ev_per_angstrom": 0.025, "relaxed_positions_of_atoms_that_moved_over_0.15_angstrom": {"Al17": [10.5, 1.07, 7.86], "Hf41": [1.99, 10.32, 6.59], "O53": [1.36, 10.32, 4.67], "O57": [2.36, 1.7, 6.09], "O69": [-0.25, 1.13, 6.22], "O86": [10.47, 1.22, 1.71], "O109": [8.47, 10.21, 2.76], "Y112": [10.31, 0.41, 3.8]}}, {"charge": "−1", "unpaired_electrons": 0, "lowest_of_the_charges_tried_at_fermi_levels": "above 0.64 eV", "formation_energy_in_r2scan_ev": 2.84, "correction_included_in_hse06_ev": 0.21, "bonds_of_the_added_Y": "O at 2.14, O at 2.19, O at 2.29, O at 2.30, O at 2.35, O at 2.38, O at 2.38 Å", "unpaired_electrons_tried_in_either_method": [0], "starts": {"HSE06": 2, "r²SCAN": 6}, "largest_force_ev_per_angstrom": 0.028, "relaxed_positions_of_atoms_that_moved_over_0.15_angstrom": {"Hf32": [2.06, 2.32, 8.73], "O46": [1.06, 11.03, 8.54], "O53": [1.4, 10.38, 4.61], "O57": [2.38, 1.89, 6.51], "O76": [0.32, 2.8, 7.62], "O83": [3.71, 3.56, 10.5], "O86": [10.5, 1.21, 1.69], "O90": [0.52, 2.63, 4.19], "O107": [1.29, 4.16, 9.4], "O108": [3.98, 2.61, 8.12], "O109": [8.47, 10.21, 2.77]}}]}